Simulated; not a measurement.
{"formula": "BaCu2Si2O7", "space_group": "Pnma", "property": "surface energy and band edges", "of": {"face": "(0 0 1)", "termination": "2 O, with BaO2 (out of BaSi2O2) at 0.75 Å, O at 1.05 Å, 2 Si (out of BaSi2O2) at 1.13 Å and 2 Cu at 2.44 Å beneath it as cut"}, "method": {"name": "r²SCAN on a slab, with HSE06 for the band edges that are marked so", "program": "dft", "known_error": "Magnets with a gap are untested, and on ten faces of other crystals ionisation energies were on average 0.8 eV too low in r²SCAN and 0.4 eV off in HSE06, and up to 1.7 and 1.1 too low."}, "notes": ["The slab was started in the crystal's magnetic order, and no other was tried at the face.", "The band edges are the crystal's own, and leave out the face's states in the gap.", "The moments are sizes, for each element's outermost atoms, however deep those lie. Each is within a sphere whose radius is about 0.4 of its atom's shortest bond, so a change in that bond at the face changes the value by that alone.", "The cut isn't flat, but goes round some atoms.", "The slab's atoms weren't shaken in DFT, so any distortion that orders the orbitals at the face may have been missed. In our tests with a U on six faces whose ions have a choice of orbitals, shaking lowered two surface energies, by 12 and 23%.", "The slab is bare and stoichiometric. A learned potential (PET-OMat) chose its cut and starting positions, from which r²SCAN relaxed it, with its middle held. A reconstruction may have been missed.", "The remaining notes are on the crystal's structure and ground state.", "r²SCAN can choose the wrong magnetic order, or give one to a crystal that really has none."], "caution": "The crystal's structure or ground state is in some doubt; see the notes after the results.", "values": {"surface_energy_J_per_m2": 1.09, "ionisation_energy_eV": 6.85, "electron_affinity_eV": 5.04, "ionisation_energy_hse06_eV": 8.31, "electron_affinity_hse06_eV": 4.07, "gap_at_face_eV": 0.95, "filled_surface_states_above_valence_top_eV": 0.41, "empty_surface_states_below_conduction_bottom_eV": 0.45, "tensile_surface_stress_averaged_over_directions_N_per_m": -0.1, "outer_atoms_move_out_from_slab_middle_A": {"O": -0.65}, "moment_within_spheres_of_topmost_atoms_μB": {"Cu": 0.62}, "their_moment_within_spheres_in_the_crystal_μB": {"Cu": 0.65}}, "structure": {"cell": {"a": 6.854, "b": 13.147, "c": 6.939}, "sites": [["Ba", "4c", 0.0108, 0.25, 0.0393], ["Cu", "8d", 0.2241, 0.5037, 0.7882], ["Si", "8d", 0.0002, 0.634, 0.4774], ["O", "4c", 0.4044, 0.25, 0.9894], ["O", "8d", 0.0729, 0.1162, 0.7412], ["O", "8d", 0.1695, 0.1332, 0.3596], ["O", "8d", 0.1818, 0.5575, 0.5294]], "relaxed_in": "r²SCAN", "starting_structure": "a measured one from the Crystallography Open Database", "slab": {"atoms": 144, "thickness_A": 20.8, "surface_cell": {"a": 6.85, "b": 13.15, "gamma": 90.0}}}, "ground_state": {"method": "r²SCAN", "program": "dft", "energy_above_hull_meV_per_atom": 6, "magnetic_order": "antiferromagnetic"}, "notes_on_the_results": {"notes": ["The cut breaks 8.9 Ba–O (2.91 Å) and 8.9 Cu–O (1.92 to 1.95 Å) bonds per nm², for the two new faces together.", "Another cut of this face gives 1.05 J/m².", "The remaining notes are on the crystal's structure and ground state.", "Without a U, the gap in r²SCAN of a compound with moments on an open d shell can be several times too narrow."]}, "run_times": {"this_property": ["The learned potential PET-OMat, first guess at the structure, which DFT may not use (48 atoms): 11 s on 4 vCPUs (Intel Xeon).", "The learned potential PET-OMat, screening and relaxations of candidate slabs, 4 runs: from 4.4 min (at most 96 atoms, 1 face) to 19 min (at most 200 atoms, 7 faces) on 16 vCPUs (AMD EPYC), summing to 37 min.", "r²SCAN relaxation in a fixed cell, 10 runs (spin-polarised, cell with vacuum): from 2.3 min (96 atoms, 6 k-points, 6 steps) to 8.6 min (144 atoms, 8 k-points, 7 steps) on 16 vCPUs (AMD EPYC), summing to 51 min.", "r²SCAN single point, 19 runs (spin-polarised): from 23 s (96 atoms, 2 k-points, cell with vacuum) to 6.8 min (144 atoms, 15 k-points, cell with vacuum) on 16 vCPUs (AMD EPYC), summing to 41 min.", "r²SCAN single point with band energies, 6 runs (spin-polarised): from 29 s (48 atoms, 18 k-points, bands at 1 k-point) to 11 min (144 atoms, 15 k-points, bands at 14 k-points, cell with vacuum) on 16 vCPUs (AMD EPYC), summing to 48 min.", "HSE06 single point with band energies (48 atoms, 18 k-points, bands at 4 k-points, spin-polarised): 2.3 min on 32 vCPUs (AMD EPYC).", "HSE06 single point, 4 runs (96 atoms, spin-polarised, cell with vacuum): from 3.0 min (2 k-points) to 21 min (6 k-points) on 16 vCPUs (AMD EPYC), summing to 32 min.", "Together these used 57 vCPU-hours.", "These runs were for 5 cuts of its faces together."]}}